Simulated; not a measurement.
{"conductor": "W (bcc)", "boundary": "Σ11 (113)[1-10] symmetric tilt boundary", "disorientation_deg": 50.5, "guest": "Si", "series": ["The resistance that guests add to the Σ11 (113)[1-10] symmetric tilt boundary of W (bcc)", "The resistance that Si adds to conductors' grain boundaries"], "method": "Landauer transmission at zero bias between two semi-infinite perfect crystals, from plane-wave PAW DFT in our DFT code, in r²SCAN, PBEsol, LAK (the meta-GGA of Lebeda, Aschebrock and Kümmel) and PBEsol+SOC (with spin–orbit coupling), all on one structure. The junction's potential comes from a slab of 102 atoms, with about 15 Å or more of each crystal, k-points that span 38 Å or more, a Gaussian smearing of 0.1 eV and no search for lower electronic states. Each crystal's potential comes from a bulk run of its own. The plane waves fade out smoothly around 330 eV in r²SCAN, 330 eV in PBEsol, 570 eV in LAK and 330 eV in PBEsol+SOC. The conductance per area, G, is averaged over the electrons' energies at 300 K, with the atoms at rest, and is summed over 901 inequivalent k-points in r²SCAN, which the program refined. With G₁ and G₂ the perfect crystals' ballistic conductances, the specific resistance is 1/G − (1/G₁ + 1/G₂)/2, a formula that takes the arriving electrons' directions to be randomised. 1 fΩ m² is 10⁻¹⁵ Ω m². Those sizes and methods are of the cell with 3.0 guests per nm². The clean boundary has the same cutoffs, in its own repeat.", "structure_found_by": "The clean boundary is flat, ordered and at 0 K. 2,566 trials on interatomic potentials, ranked by the learned potential PET-MAD, proposed its forms. r²SCAN relaxed the best in a periodic bicrystal, whose boundaries are about 14 Å apart, and this is the lowest that ended soundly, or the simplest that ties with it. It was then set between two perfect crystals at r²SCAN's lattice, which were held at the offset of that bicrystal's grains, and r²SCAN relaxed the 19 Å between them again, in a slab with about 7 Å or more of each. At 1.0 guests per nm², a learned potential proposed the guest's sites, r²SCAN relaxed 7 of them, and the lowest sound one was taken. Each denser cell starts from that site in a smaller repeat, with no new search, so it needn't be the lowest form at its coverage, and whether it would form wasn't calculated. Every cell was relaxed as a bicrystal with guests at one of its two boundaries, whose grains could part and slide, and then between perfect crystals as the clean one was. The guests are an ordered array, and not a random one. The dilute guest had no moment over 0.1 μB, so no cell has spin.", "tests": "On 15 ordered grain boundaries in 11 conductors, 25 Å of each crystal in the slab changed the resistance by at most 0.5%. Relaxing a region about 10 Å thicker around each of those boundaries changed its resistance by at most 2%. As a second code, SIESTA with TBtrans repeated 200 of our smaller ordered boundaries in PBEsol, on the same structures and by the same formula. Of those, 95 had a guest, and 183 were drawn at random. It gave no result on 2 more. Our DFT code's whole resistance differed from SIESTA's by a median 1.3%, and by at most 20%. In seven null tests, in which the guest was the host's own atom in a shaken supercell, the resistance came within 1.5% of the clean boundary's, and our margin for a real change is twice that. Without the refined run, what the guests add in the main method moved by a median 0.2% of the clean boundary's resistance, and by at most 3%, in 51 cells of 19 cases. A null test at copper's coherent twin was then 3.6% off, so without that run the margin is 7% at a boundary that reflects under a tenth.", "lab_check": "We found no usable measurement of what a known amount of an impurity adds to a boundary's resistance. On elemental metals' clean boundaries this method missed its lab check, as in earlier studies, since real polycrystals resisted up to several times as much.", "the_dilute_site": {"about": "In r²SCAN, PBEsol and RPBE, on r²SCAN's structures, scaled to each method's lattice, at a fixed length and at 0 K. A negative energy favours the boundary over the guest's lowest site in the bulk. In 20 tests, twice the area moved such an energy by about 0.04 eV on average (3 to 6% of the mean size), and by 0.2 eV at most. The lab check above isn't of these energies.", "sort": "in place of W", "distance_from_the_boundary's_plane_A": 0.09, "segregation_energy_eV": {"r²SCAN": -1.91, "PBEsol": -1.71, "RPBE": -1.71}}, "by_coverage": [{"guests_per_nm2": 1.0, "guests'_spacing_along_their_rows_and_between_those_A": [10.0, 10.0], "doubts": ["Some of these results are doubtful; see the notes after them."], "results": {"r²SCAN": {"specific_resistance_fOhm_m2": 1.35, "conductance_per_fOhm_m2": 0.3973, "perfect_crystal's_ballistic_conductance_per_fOhm_m2": 0.859, "percent_of_channels_reflected": 53.8, "program's_estimate_of_the_k_sum's_error_in_the_conductance_percent": 0.8}, "PBEsol": {"specific_resistance_fOhm_m2": 1.27, "conductance_per_fOhm_m2": 0.4297, "perfect_crystal's_ballistic_conductance_per_fOhm_m2": 0.943, "percent_of_channels_reflected": 54.4, "program's_estimate_of_the_k_sum's_error_in_the_conductance_percent": 0.7}, "LAK": {"specific_resistance_fOhm_m2": 1.49, "conductance_per_fOhm_m2": 0.3543, "perfect_crystal's_ballistic_conductance_per_fOhm_m2": 0.753, "percent_of_channels_reflected": 52.9, "program's_estimate_of_the_k_sum's_error_in_the_conductance_percent": 0.8}, "PBEsol+SOC": {"specific_resistance_fOhm_m2": 1.55, "conductance_per_fOhm_m2": 0.3575, "perfect_crystal's_ballistic_conductance_per_fOhm_m2": 0.799, "percent_of_channels_reflected": 55.3, "program's_estimate_of_the_k_sum's_error_in_the_conductance_percent": 0.9}}, "clean_boundary's_specific_resistance_fOhm_m2": {"r²SCAN": 1.34, "PBEsol": 1.24, "LAK": 1.48, "PBEsol+SOC": 1.53}, "added_resistance_fOhm_m2": {"r²SCAN": 0.01, "PBEsol": 0.03, "LAK": 0.02, "PBEsol+SOC": 0.02}, "added_as_percent_of_the_clean": {"r²SCAN": 1, "PBEsol": 2, "LAK": 1, "PBEsol+SOC": 1}, "agreement": "The change is within our margin of 3% in every method.", "in_r²SCAN": {"guest's_neighbours_within_1.25_times_its_shortest_bonds_A": {"W": [2.5, 2.53, 2.64, 2.64, 2.64, 2.64, 2.65, 2.88, 2.89, 2.96, 2.96]}, "widening_over_the_clean_boundary_A": -0.04, "grains'_slide_from_the_start_A": 0.0, "largest_change_in_a_distance_under_3.5_A_from_the_start_A": 0.03, "guest's_Bader_charge_e": -0.52}, "notes_on_the_results": {"doubts": ["In r²SCAN and PBEsol and LAK and PBEsol+SOC this cell or the clean one lacks the second, refined self-consistent run, so their difference is less sure."]}}, {"guests_per_nm2": 3.0, "guests'_spacing_along_their_rows_and_between_those_A": [4.5, 7.4], "doubts": ["Some of these results are doubtful; see the notes after them."], "results": {"r²SCAN": {"specific_resistance_fOhm_m2": 1.67, "conductance_per_fOhm_m2": 0.3522, "perfect_crystal's_ballistic_conductance_per_fOhm_m2": 0.857, "percent_of_channels_reflected": 58.9, "program's_estimate_of_the_k_sum's_error_in_the_conductance_percent": 0.8}, "PBEsol": {"specific_resistance_fOhm_m2": 1.51, "conductance_per_fOhm_m2": 0.3885, "perfect_crystal's_ballistic_conductance_per_fOhm_m2": 0.939, "percent_of_channels_reflected": 58.6, "program's_estimate_of_the_k_sum's_error_in_the_conductance_percent": 0.8}, "LAK": {"specific_resistance_fOhm_m2": 1.97, "conductance_per_fOhm_m2": 0.3027, "perfect_crystal's_ballistic_conductance_per_fOhm_m2": 0.751, "percent_of_channels_reflected": 59.7, "program's_estimate_of_the_k_sum's_error_in_the_conductance_percent": 0.8}, "PBEsol+SOC": {"specific_resistance_fOhm_m2": 1.78, "conductance_per_fOhm_m2": 0.3305, "perfect_crystal's_ballistic_conductance_per_fOhm_m2": 0.8, "percent_of_channels_reflected": 58.7, "program's_estimate_of_the_k_sum's_error_in_the_conductance_percent": 0.8}}, "clean_boundary's_specific_resistance_fOhm_m2": {"r²SCAN": 1.34, "PBEsol": 1.24, "LAK": 1.48, "PBEsol+SOC": 1.53}, "added_resistance_fOhm_m2": {"r²SCAN": 0.33, "PBEsol": 0.27, "LAK": 0.49, "PBEsol+SOC": 0.25}, "added_as_percent_of_the_clean": {"r²SCAN": 25, "PBEsol": 22, "LAK": 33, "PBEsol+SOC": 16}, "agreement": "All 4 methods with a value have it raise the resistance, by 16% to 33%.", "in_r²SCAN": {"guest's_neighbours_within_1.25_times_its_shortest_bonds_A": {"W": [2.5, 2.52, 2.61, 2.63, 2.63, 2.63, 2.63, 2.82, 2.82, 3.08, 3.08]}, "widening_over_the_clean_boundary_A": -0.17, "grains'_slide_from_the_start_A": 0.01, "largest_change_in_a_distance_under_3.5_A_from_the_start_A": 0.11, "guest's_Bader_charge_e": -0.5}, "notes_on_the_results": {"doubts": ["The methods differ by more than twofold on what the guest adds, so its size is unsettled.", "In r²SCAN and PBEsol and LAK and PBEsol+SOC this cell or the clean one lacks the second, refined self-consistent run, so their difference is less sure."]}}], "the_boundary": {"about": "In r²SCAN, for the clean boundary in the periodic bicrystal. A bond joins atoms within 3.83 Å. An atom is disturbed if its neighbours lie, as a root mean square, over a tenth of the shortest bond from their places in either grain.", "lattice_constants_A": [3.169, 3.169, 3.169], "energy_J_m2": 2.599, "excess_volume_A3_per_A2": 0.32, "repeat's_area_A2": 33.3, "the_boundary's_plane_is": "no mirror or glide plane", "disturbed_atoms_per_nm2": 27.0, "net_bonds_missing_per_nm2": 12.0, "shortest_distances_A": {"bicrystal": {"W–W": 2.53}, "bulk": {"W–W": 2.74}}}, "structure_at_3.0_guests_per_nm2": {"guest's_place_among_the_atoms_between_counted_from_0": 18, "repeat_in_the_plane_A": [[4.4816, 0.0, 0.0], [-2.2408, 7.4319, 0.0]], "lower_crystal": {"fills_the_heights_below_A": 4.151, "vectors_A": [[-4.4816, 0.0, 0.0], [-2.2408, -7.4319, 0.0], [0.0, -2.7025, 0.4777]], "atoms_A": [["W", 1.121, 3.745, 6.778]]}, "atoms_between_A": [["W", 1.121, 2.396, 4.385], ["W", -1.12, 7.122, 4.865], ["W", -1.12, 4.419, 5.345], ["W", 3.361, 1.722, 5.817], ["W", 1.121, 6.449, 6.294], ["W", 1.121, 3.751, 6.78], ["W", 1.121, 1.048, 7.25], ["W", -1.12, 5.767, 7.739], ["W", 3.362, 3.085, 8.223], ["W", 3.361, 0.383, 8.666], ["W", 1.121, 5.102, 9.178], ["W", 1.121, 2.449, 9.632], ["W", -1.12, 7.1, 10.068], ["W", -1.12, 4.449, 10.706], ["W", 3.361, 1.755, 11.03], ["W", 1.121, 6.415, 11.496], ["W", 1.121, 3.808, 12.116], ["W", 1.121, 1.006, 12.274], ["Si", 3.361, 0.439, 13.522], ["W", 3.361, 3.045, 13.567], ["W", -1.12, 5.787, 13.843], ["W", 1.12, 0.964, 14.805], ["W", 1.12, 3.718, 14.998], ["W", 1.121, 6.335, 15.517], ["W", 3.361, 1.665, 16.06], ["W", -1.12, 4.36, 16.427], ["W", -1.12, 7.025, 17.007], ["W", 1.12, 2.364, 17.474], ["W", 1.12, 5.021, 17.908], ["W", 3.361, 0.3, 18.404], ["W", 3.361, 3.01, 18.866], ["W", -1.12, 5.698, 19.344], ["W", 1.12, 0.975, 19.836], ["W", 1.12, 3.68, 20.316], ["W", 1.12, 6.377, 20.787], ["W", 3.361, 1.647, 21.264], ["W", -1.12, 4.348, 21.743], ["W", -1.12, 7.049, 22.219], ["W", 1.12, 2.325, 22.706], ["W", 1.12, 5.031, 23.181]], "upper_crystal": {"fills_the_heights_above_A": 23.412, "vectors_A": [[4.4816, 0.0, 0.0], [2.2408, 7.4319, 0.0], [0.0, 2.7025, 0.4777]], "atoms_A": [["W", 1.12, 3.677, 20.307]]}}, "run_times": ["r²SCAN relaxation between two leads, in our DFT code (70 atoms): 10 s on one H200.", "r²SCAN relaxation of a bicrystal and its third vector, in our DFT code, 2 runs (168 atoms): 163 to 370 s each on 32 vCPUs (AMD EPYC, AMD EPYC 9755).", "r²SCAN relaxation between two leads, in our DFT code, 2 runs (70 to 210 atoms): 78 to 559 s each on 32 vCPUs (AMD EPYC, Intel Xeon).", "r²SCAN transmission in our DFT code, 2 runs (102 to 306 atoms): 91 to 400 s each on one H100.", "PBEsol transmission in our DFT code, 2 runs (102 to 306 atoms): 85 to 369 s each on one H100.", "LAK transmission in our DFT code, 2 runs (102 to 306 atoms): 118 to 450 s each on one H100.", "PBEsol+SOC transmission in our DFT code, 3 runs (102 to 306 atoms): 444 to 3,440 s each on one H100.", "r²SCAN relaxation of a bicrystal and its third vector, in our DFT code, 2 runs (56 atoms): 85 to 169 s each on 16 vCPUs (AMD EPYC, Intel Xeon 6975P-C).", "r²SCAN transmission in our DFT code (102 atoms): 1,231 s on 32 vCPUs (AMD EPYC).", "PBEsol transmission in our DFT code (102 atoms): 2,359 s on 32 vCPUs (Intel Xeon).", "LAK transmission in our DFT code (102 atoms): 1,724 s on 32 vCPUs (AMD EPYC)."]}